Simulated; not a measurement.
{"formula": "Ag8Au4Bi", "space_group": "Pmm2", "property": "orbital make-up of the electronic states", "method": {"name": "r²SCAN, with Löwdin's projections of the states", "program": "our DFT code", "known_error": "In our tests on 61 crystals, our DFT code and VASP agreed within 0.05 eV on a centre and 1 point on a share nine times in ten, but another choice of orbitals often changes a share by 10 to 60% of itself, and typically moves a centre by 0.1 eV, or by 0.3 for an early metal's d and 0.7 for a metal's p."}, "notes": ["Our DFT code projects the states on free atoms' orbitals, made orthogonal by Löwdin's method, and our own script averages over energy, so counts and shares are approximate.", "A shell's centre is the mean energy of the middle 80% of its filled states, over all its element's atoms, and its marks are the means around their 10% and 90% points. Its count includes its share of the bonds, so a formally empty shell has one too.", "Energies are from the Fermi level, and states are counted down to −12 eV, or −17 for Bi 6s and Bi 6p. A shell may have gaps between its marks, so its centre is a mean and needn't be a level. Weight in a distant band can pull a mark far out, and the centre too.", "Densities of states are of both spins, and are converged to about 5%, except beside narrow peaks and in dips. Those at the Fermi level are averaged over about 0.1 eV, so beside a steep edge they take in its tail.", "These states are calculated without spin–orbit coupling, which would split Au 5d and Bi 6p."], "caution": "Some of these results are doubtful; see the notes after them.", "values": {"filled_shells": {"Ag 4d": {"electrons_per_atom": 9.9, "centre_eV": -4.66, "lower_mark_eV": -6.1, "upper_mark_eV": -3.1}, "Au 5d": {"electrons_per_atom": 9.8, "centre_eV": -4.25, "lower_mark_eV": -6.1, "upper_mark_eV": -2.8}, "Bi 6s": {"electrons_per_atom": 1.9, "centre_eV": -11.2, "lower_mark_eV": -13.1, "upper_mark_eV": -4.8}, "Bi 6p": {"electrons_per_atom": 3.4, "centre_eV": -3.18, "lower_mark_eV": -7.1, "upper_mark_eV": -0.6}}, "states_at_the_fermi_level_per_eV_per_atom": 0.27, "mean_states_per_eV_per_atom_in_ranges_from_the_fermi_level": {"−1.5 to 0 eV": 0.27, "−0.3 to 0 eV": 0.26, "0 to 0.3 eV": 0.29, "0 to 1.5 eV": 0.28}, "shares_at_the_fermi_level_percent": {"Bi 6p": 17, "Ag 4d": 9, "Au 5d": 8, "Bi 6s": 1, "the rest": 65}, "states_at_the_fermi_level_per_eV_per_atom_of_its_element": {"Ag 4d": 0.038, "Au 5d": 0.072, "Bi 6s": 0.041, "Bi 6p": 0.61}}, "structure": {"cell": {"a": 2.957, "b": 4.675, "c": 17.957}, "sites": [["Ag", "1a", 0, 0, 0], ["Ag", "1a", 0, 0, 0.2764], ["Ag", "1b", 0, 0.5, 0.0875], ["Ag", "1b", 0, 0.5, 0.6523], ["Ag", "1c", 0.5, 0, 0.4162], ["Ag", "1c", 0.5, 0, 0.6916], ["Ag", "1d", 0.5, 0.5, 0.2296], ["Ag", "1d", 0.5, 0.5, 0.5102], ["Au", "1a", 0, 0, 0.5557], ["Au", "1b", 0, 0.5, 0.3692], ["Au", "1c", 0.5, 0, 0.1378], ["Au", "1d", 0.5, 0.5, 0.9403], ["Bi", "1a", 0, 0, 0.8378]], "relaxed_in": "r²SCAN", "starting_structure": "a calculated one from the Alexandria database"}, "ground_state": {"method": "r²SCAN", "program": "our DFT code", "energy_above_hull_meV_per_atom": 83, "magnetic_order": "none"}, "notes_on_the_results": {"notes": ["Within 1.5 eV of the Fermi level the density of states, per eV and atom and averaged over about 0.1 eV, is highest (0.33) at −1.40 eV. Within 1.5 eV of the Fermi level it is lowest (0.25) at +1.10 eV.", "The rest of the states lies in shells that aren't named, such as most elements' outer s, or in no orbital, as between the atoms. At the Fermi level it is so large that the named shells are a poor description. Most metals' empty p shells aren't projected on, so their neighbours' counts and shares take in part of that weight."]}, "run_times": {"this_property": ["Our DFT code, r²SCAN single point with density of states (13 atoms, 288 k-points, 1,232-point k-mesh for the density of states): 2.8 min on 16 vCPUs (Intel Xeon)."]}}